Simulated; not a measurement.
{"material": "amorphous Ba₀.₉Al₀.₁O₁.₀₅ on 3C-SiC", "family": "amorphous insulators on silicon, germanium and other cubic channels", "design": {"channel": "3C-SiC", "host": "Ba", "guest": "Al", "share": 0.1, "nitrogen": 0}, "what": "one cell of amorphous Ba₀.₉Al₀.₁O₁.₀₅", "formula": "Al4Ba40O46", "method": "Quenched from the melt with the learned potential PET-MAD, which also gave the vibrations, and relaxed with its cell in r²SCAN (our DFT code). The gap with vibrations is from one snapshot, so its difference from the gap at rest is noisy. A gap is at Γ. It passes over one filled level for every 20 anions, and up to as many empty ones that are spread over fewer than ten atoms. Our DFT code is version 0.2.0, and VASP is version 6.6.1, in our patched build r10. PET-MAD gives forces in two ways, as the gradient of its energy and by a quicker direct prediction, which needn't agree with it. This cell was quenched with the gradient, and the glasses in the method's own check against measurements with the direct forces. The optical permittivity is from r²SCAN in VASP.", "check_against_measurements": {"summary": "This method failed its check, against internal photoemission from one group on 12 channels and photoemission from seven groups on silicon. Between channels, a change in the insulator's conduction edge over the channel's valence edge was 0.68 eV off (root mean square), where 0.5 was allowed and predicting no change gives 0.70. A change of insulator was 0.69 eV off for electrons, against 0.64, and 0.87 for holes, against 0.92. Without silica, both were about twice as far off as predicting no change. Against internal photoemission, the conduction edges of insulators other than silica lay 0.5 eV too low on silicon, on average, and 0.5 eV too high on germanium. Barriers for holes were 0.7 eV too high on average, and Al₂O₃'s and HfO₂'s on silicon 0.9 to 2.3 eV too high. Nine of the alloy channels weren't compared, SiGe among them. The channel's gap, which the barrier for electrons subtracts, is unchecked, as are the density, the permittivity and the bonds.", "properties": {}}, "caveats": ["By our own rule, a cell is partly crystallised if its cations' strongest Bragg peak is over half a perfect crystal's. Glassy ones have 0.15 to 0.4 of it, and some lie between.", "The hybrid's gaps of these glasses can miss those of real films by about 2 eV either way. Silica's is 9.9 eV against a measured 8.9 (Afanas'ev and Stesmans, 2000)."], "quench_ps": 13.8, "partly_crystallised": false, "density_g_cm3": 4.983, "optical_permittivity_zz": 3.526, "gap_ev": {"r2scan": 2.499, "hse06": 3.377, "dielectric_dependent_pbe0": 4.372, "dielectric_dependent_pbe0_with_vibrations": 4.25}, "cations": {"Al": {"anions_around": 4.0, "median_bond_angstrom": 1.777}, "Ba": {"anions_around": 4.75, "median_bond_angstrom": 2.637}}, "largest_force_left_ev_angstrom": 0.047, "structure_from_learned_potential": {"lattice_angstrom": [[12.793, 0.0, 0.0], [0.0, 12.793, 0.0], [0.0, 0.0, 12.793]], "sites_fractional": [["O", 0.3138, 0.5213, 0.4396], ["O", 0.1708, 0.9615, 0.5897], ["Ba", 0.9006, 0.4067, 0.2485], ["Ba", 0.4942, 0.9511, 0.9292], ["O", 0.0274, 0.808, 0.2358], ["Ba", 0.7723, 0.8224, 0.8822], ["Ba", 0.6002, 0.7861, 0.6462], ["Ba", 0.4172, 0.0496, 0.2556], ["Ba", 0.1155, 0.4796, 0.4642], ["Ba", 0.171, 0.1626, 0.6093], ["O", 0.329, 0.8806, 0.3497], ["Ba", 0.7377, 0.4809, 0.4834], ["O", 0.06, 0.3086, 0.537], ["Ba", 0.7398, 0.967, 0.4479], ["Ba", 0.377, 0.5135, 0.2424], ["Ba", 0.1411, 0.9201, 0.3928], ["O", 0.2309, 0.2277, 0.0676], ["O", 0.8977, 0.668, 0.8935], ["O", 0.4061, 0.8125, 0.6069], ["Ba", 0.9737, 0.9175, 0.6331], ["Ba", 0.9278, 0.1882, 0.4448], ["O", 0.4772, 0.4452, 0.069], ["O", 0.7894, 0.3232, 0.3888], ["O", 0.5372, 0.6396, 0.2226], ["O", 0.8426, 0.4805, 0.6443], ["Ba", 0.4295, 0.3518, 0.4854], ["O", 0.7918, 0.2591, 0.8285], ["O", 0.3587, 0.0486, 0.8251], ["O", 0.8209, 0.775, 0.5999], ["Al", 0.5574, 0.6799, 0.9285], ["O", 0.5276, 0.3277, 0.883], ["O", 0.0992, 0.4218, 0.2749], ["O", 0.8692, 0.577, 0.3241], ["O", 0.8858, 0.5193, 0.0688], ["Ba", 0.3722, 0.2411, 0.7769], ["Ba", 0.0342, 0.8101, 0.9796], ["O", 0.506, 0.8531, 0.166], ["O", 0.0831, 0.6021, 0.9936], ["O", 0.7284, 0.8208, 0.3085], ["Ba", 0.0787, 0.6065, 0.1933], ["Ba", 0.6627, 0.2194, 0.2901], ["O", 0.5799, 0.7739, 0.8358], ["O", 0.7266, 0.3132, 0.1223], ["Ba", 0.4181, 0.2586, 0.0893], ["Ba", 0.6616, 0.4999, 0.106], ["Ba", 0.9125, 0.7352, 0.4172], ["O", 0.5641, 0.0121, 0.3595], ["O", 0.4028, 0.2631, 0.2881], ["Ba", 0.8828, 0.0632, 0.876], ["Al", 0.5345, 0.7283, 0.1191], ["Ba", 0.6484, 0.1997, 0.97], ["O", 0.2648, 0.6395, 0.1518], ["Ba", 0.9587, 0.0218, 0.1845], ["Ba", 0.5347, 0.7969, 0.3554], ["Ba", 0.8249, 0.7234, 0.1643], ["O", 0.5563, 0.5488, 0.8917], ["O", 0.3393, 0.4473, 0.8902], ["Ba", 0.1877, 0.2488, 0.2646], ["O", 0.8027, 0.0821, 0.2907], ["Ba", 0.6867, 0.1235, 0.6873], ["Ba", 0.8897, 0.3138, 0.9973], ["Ba", 0.4258, 0.0055, 0.5334], ["Ba", 0.2699, 0.8903, 0.7479], ["Al", 0.9563, 0.5593, 0.9546], ["Ba", 0.1636, 0.3761, 0.9426], ["Ba", 0.9398, 0.6388, 0.6924], ["O", 0.0762, 0.6861, 0.5273], ["O", 0.6482, 0.7064, 0.0366], ["Ba", 0.952, 0.3294, 0.7103], ["Ba", 0.2794, 0.7104, 0.4994], ["O", 0.4496, 0.7142, 0.0093], ["Ba", 0.2945, 0.8239, 0.1479], ["O", 0.8659, 0.0885, 0.6111], ["O", 0.8447, 0.8969, 0.0511], ["O", 0.5277, 0.0868, 0.089], ["O", 0.6782, 0.0245, 0.8689], ["Al", 0.47, 0.4449, 0.9308], ["Ba", 0.1711, 0.0892, 0.9441], ["O", 0.362, 0.1987, 0.585], ["O", 0.5937, 0.3908, 0.5894], ["O", 0.2277, 0.8483, 0.9552], ["Ba", 0.2758, 0.6376, 0.9489], ["O", 0.9877, 0.9097, 0.8183], ["O", 0.0829, 0.0952, 0.3364], ["Ba", 0.6741, 0.4265, 0.7592], ["Ba", 0.6823, 0.9656, 0.1623], ["O", 0.9781, 0.4488, 0.8735], ["O", 0.6049, 0.9708, 0.5977], ["O", 0.9837, 0.1378, 0.0208], ["O", 0.1586, 0.2339, 0.805]]}, "structure_after_r2scan": {"lattice_angstrom": [[12.901, 0.157, 0.25], [0.157, 12.796, 0.014], [0.25, 0.014, 12.8]], "sites_fractional": [["O", 0.3103, 0.5243, 0.4404], ["O", 0.1692, 0.9534, 0.5813], ["Ba", 0.905, 0.4137, 0.2419], ["Ba", 0.4937, 0.953, 0.9275], ["O", 0.0115, 0.8089, 0.2483], ["Ba", 0.7655, 0.8183, 0.884], ["Ba", 0.5997, 0.7831, 0.6456], ["Ba", 0.4174, 0.055, 0.2616], ["Ba", 0.1151, 0.4787, 0.4658], ["Ba", 0.1663, 0.1567, 0.6153], ["O", 0.3303, 0.8823, 0.3484], ["Ba", 0.7355, 0.4792, 0.4785], ["O", 0.0608, 0.3019, 0.5346], ["Ba", 0.7346, 0.9683, 0.4475], ["Ba", 0.3774, 0.5163, 0.2434], ["Ba", 0.1407, 0.9207, 0.3891], ["O", 0.2258, 0.2351, 0.0673], ["O", 0.9122, 0.68, 0.891], ["O", 0.4045, 0.8085, 0.6083], ["Ba", 0.9796, 0.9095, 0.6415], ["Ba", 0.9294, 0.1873, 0.4421], ["O", 0.4774, 0.4427, 0.0672], ["O", 0.7947, 0.3253, 0.3801], ["O", 0.5409, 0.6371, 0.2214], ["O", 0.8346, 0.4704, 0.6404], ["Ba", 0.423, 0.3486, 0.4821], ["O", 0.7965, 0.2532, 0.8288], ["O", 0.3561, 0.05, 0.8252], ["O", 0.8211, 0.7732, 0.6193], ["Al", 0.5571, 0.6769, 0.9269], ["O", 0.528, 0.3232, 0.8805], ["O", 0.0987, 0.4293, 0.2756], ["O", 0.8683, 0.5808, 0.3255], ["O", 0.8846, 0.5266, 0.0653], ["Ba", 0.371, 0.2422, 0.7751], ["Ba", 0.0377, 0.8143, 0.9765], ["O", 0.5125, 0.8523, 0.1649], ["O", 0.0866, 0.6012, 0.9951], ["O", 0.7243, 0.819, 0.3162], ["Ba", 0.0809, 0.6148, 0.1965], ["Ba", 0.6681, 0.2242, 0.2885], ["O", 0.5783, 0.7727, 0.8354], ["O", 0.7301, 0.3123, 0.1169], ["Ba", 0.4123, 0.2593, 0.0872], ["Ba", 0.6609, 0.4979, 0.0978], ["Ba", 0.9094, 0.7352, 0.4248], ["O", 0.5605, 0.0133, 0.3615], ["O", 0.3941, 0.2687, 0.2866], ["Ba", 0.8859, 0.0556, 0.8854], ["Al", 0.5388, 0.7266, 0.1186], ["Ba", 0.6499, 0.1978, 0.9702], ["O", 0.2651, 0.6469, 0.1562], ["Ba", 0.9564, 0.0174, 0.1854], ["Ba", 0.5289, 0.7975, 0.3567], ["Ba", 0.824, 0.7225, 0.1706], ["O", 0.5567, 0.546, 0.8888], ["O", 0.3424, 0.447, 0.891], ["Ba", 0.1846, 0.2526, 0.2663], ["O", 0.7998, 0.081, 0.2906], ["Ba", 0.6941, 0.1133, 0.6915], ["Ba", 0.8906, 0.3181, 0.9912], ["Ba", 0.4231, 0.0026, 0.5402], ["Ba", 0.2606, 0.8956, 0.7564], ["Al", 0.9612, 0.5665, 0.9532], ["Ba", 0.163, 0.3835, 0.9411], ["Ba", 0.9341, 0.6262, 0.6928], ["O", 0.0704, 0.6807, 0.5329], ["O", 0.6498, 0.7021, 0.03], ["Ba", 0.9537, 0.3291, 0.712], ["Ba", 0.2747, 0.7146, 0.5059], ["O", 0.4522, 0.7129, 0.0143], ["Ba", 0.3056, 0.829, 0.1456], ["O", 0.867, 0.0724, 0.5985], ["O", 0.8474, 0.9001, 0.0457], ["O", 0.526, 0.0872, 0.0891], ["O", 0.6807, 0.0186, 0.8703], ["Al", 0.4712, 0.4425, 0.9296], ["Ba", 0.1681, 0.094, 0.9436], ["O", 0.3536, 0.1968, 0.5841], ["O", 0.5903, 0.3827, 0.578], ["O", 0.2335, 0.8451, 0.9593], ["Ba", 0.2812, 0.6379, 0.9535], ["O", 0.0352, 0.9372, 0.8212], ["O", 0.0809, 0.093, 0.3266], ["Ba", 0.6658, 0.4166, 0.7481], ["Ba", 0.6794, 0.9662, 0.1641], ["O", 0.9796, 0.4591, 0.866], ["O", 0.6011, 0.9701, 0.6034], ["O", 0.9781, 0.1398, 0.0214], ["O", 0.1597, 0.2396, 0.805]]}, "run_times": ["r²SCAN and HSE06 on the channel's crystal in our DFT code (8 atoms): 9 s on 16 vCPUs (AMD EPYC).", "melt and quench of the insulator on the channel with PET-MAD, 10 runs (224 atoms): 1,089 to 1,549 s each on 16 vCPUs (AMD EPYC).", "r²SCAN relaxation of the stack in our DFT code, 10 runs (224 atoms): 145 to 500 s each on 16 vCPUs (AMD EPYC, Intel Xeon).", "melt, quench and vibrations of the glass with PET-MAD, on its energy's gradient, 6 runs (90 atoms): 2,786 to 3,396 s each on 4 vCPUs (AMD EPYC).", "r²SCAN relaxation of the glass in our DFT code, 6 runs (90 atoms): 159 to 559 s each on 16 vCPUs (AMD EPYC).", "levels of the glass in our DFT code, once with HSE06 and twice with dielectric-dependent PBE0, 6 runs (90 atoms): 265 to 442 s each on 16 vCPUs (AMD EPYC)."]}